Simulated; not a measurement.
{"formula": "Rb3(CO3)F", "space_group": "R-3c", "property": "refractive index and optical absorption", "method": {"name": "r²SCAN by independent particles, moved to HSE06's gap, without excitons, local fields, phonons or spin–orbit coupling", "program": "dft", "known_error": "In our tests on 54 crystals with direct gaps over 1.2 eV, it missed the refractive index measured below the gap by 3% on average, while Abbe numbers were about a quarter too high, and absorption near the edge was often only half the measured."}, "notes": ["The remaining notes are on the crystal's structure and ground state.", "The gap in r²SCAN is typically 20 to 30% too narrow, by our tests."], "values": {"refractive_index_at_long_wavelengths": 1.52, "electronic_permittivity": 2.32, "refractive_index_at_589_nm": 1.53, "refractive_index_at_589_nm_by_polarisation": {"across c": 1.56, "along c": 1.48}, "birefringence_at_long_wavelengths": 0.073, "birefringence_at_589_nm": 0.077, "abbe_number": 70, "onset_of_direct_absorption_at_1_per_μm_eV": 6.93, "onset_above_band_gap_eV": 1.54, "onset_of_direct_absorption_at_10_per_μm_eV": 8.23, "direct_absorption_at_589_nm_per_μm": 0, "efficiency_of_an_ideal_solar_cell_0.5_μm_thick_by_direct_absorption_percent": 0.0}, "structure": {"cell": {"a": 7.809, "c": 17.018}, "sites": [["Rb", "18e", 0.4283, 0, 0.25], ["C", "6a", 0, 0, 0.25], ["O", "18e", 0.8339, 0, 0.25], ["F", "6b", 0, 0, 0]], "relaxed_in": "r²SCAN", "starting_structure": "a measured one from the Crystallography Open Database"}, "ground_state": {"method": "r²SCAN", "program": "dft", "energy_above_hull_meV_per_atom": 6, "magnetic_order": "none"}, "notes_on_the_results": {"notes": ["Every transition is moved up by 1.14 eV, which makes the least direct gap 5.39 eV, as in HSE06. That is also its band gap.", "The transition across r²SCAN's least direct gap, at Γ, is forbidden or nearly so: its Kane energy 2|p|²/m is under 0.01 eV. The first transition at that point whose mean Kane energy is 1 eV or more lies 1.53 eV higher.", "Direct absorption that is under 1 per μm, but can still matter in a thick piece, begins at the least direct gap of 5.39 eV.", "Some polarisation reaches 1 per μm at 6.90 eV, and at 7.17 eV all of them do, a spread of 0.26 eV. By axis, it is first reached at 6.90 eV across c and 7.17 eV along c.", "Up to 12 eV, the mean ε₂, smoothed, has peaks of 4.4 at 8.5 eV and 1.3 at 9.8 eV.", "The onsets share the error of HSE06's gap. In our tests on crystals other than halides to which it gave 4 to 6 eV, HSE06 missed 14 measured band gaps by 0.4 eV on average, nearly always too narrow, and 28 edges of absorption by as much, either way."]}, "run_times": {"this_property": ["HSE06 single point with band energies (16 atoms, 3×3×3 k-mesh, bands at 3 k-points): 15 s on 16 vCPUs (AMD EPYC).", "r²SCAN single point with independent-particle optics, 2 runs (16 atoms, 4×4×4 k-mesh): 12 s (1 k-point for the optics, 32 empty bands) and 2.2 min (59 empty bands) on 4 vCPUs (AMD EPYC).", "Together these used 14 vCPU-minutes."]}}